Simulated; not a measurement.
{"formula": "Rb3OF", "space_group": "C2/c", "property": "electric field gradients and quadrupole couplings", "method": {"name": "r²SCAN+rVV10", "program": "dft", "known_error": "In our tests on 74 crystals, 83 quadrupole couplings of various elements lay typically 10% from the measured ones, and within 25% four times in five, though small ones can be far off."}, "notes": ["The gradients are for atoms at rest. Vzz is the tensor's principal value of largest size. A coupling is the size of eQVzz/h, for the isotope's tabulated quadrupole moment Q (Stone, IAEA, INDC(NDS)-0833, 2021). A site's number counts its element's sites in the structure's order."], "caution": "Some of these results are doubtful; see the notes after them.", "structure": {"cell": {"a": 13.136, "b": 12.153, "c": 7.19, "beta": 97.46}, "sites": [["Rb", "8f", 0.1232, 0.0666, 0.1286], ["Rb", "8f", 0.1258, 0.2331, 0.5761], ["Rb", "8f", 0.1415, 0.4227, 0.1947], ["O", "8f", 0.2428, 0.4202, 0.5358], ["F", "4e", 0, 0.2522, 0.25], ["F", "4e", 0, 0.9049, 0.25]], "relaxed_in": "r²SCAN+rVV10", "starting_structure": "a calculated one from the Alexandria database"}, "values": {"sites": {"Rb1": {"Vzz_1e21_V_per_m2": 7.13, "asymmetry": 0.25, "Vzz_axis": "towards a neighbouring F", "isotope": "87Rb", "quadrupole_coupling_size_MHz": 23.0, "highest_NQR_line_MHz": 11.6}, "Rb2": {"Vzz_1e21_V_per_m2": -8.09, "asymmetry": 0.58, "Vzz_axis": "towards a neighbouring O", "isotope": "87Rb", "quadrupole_coupling_size_MHz": 26.1, "highest_NQR_line_MHz": 13.8}, "Rb3": {"Vzz_1e21_V_per_m2": 14.1, "asymmetry": 0.84, "Vzz_axis": "at 87° to its shortest bond (to O)", "isotope": "87Rb", "quadrupole_coupling_size_MHz": 45.6, "highest_NQR_line_MHz": 25.3}, "O": {"Vzz_1e21_V_per_m2": -1.36, "asymmetry": 0.74, "isotope": "17O", "quadrupole_coupling_size_MHz": 0.841, "highest_NQR_line_MHz": 0.232}, "F1": {"Vzz_1e21_V_per_m2": -1.0, "asymmetry": 0.67}, "F2": {"Vzz_1e21_V_per_m2": 0.86, "asymmetry": 0.9}}}, "ground_state": {"method": "r²SCAN+rVV10", "program": "dft", "energy_above_hull_meV_per_atom": 74, "magnetic_order": "none"}, "notes_on_the_results": {"notes": ["Where the asymmetry is near 1, Vzz's sign and axis say little.", "The remaining notes are on the crystal's structure and ground state.", "At its size, the gap in r²SCAN+rVV10 is typically 20 to 40% too narrow, by our tests, and can be under half the real one."]}, "run_times": {"this_property": ["r²SCAN+rVV10 single point with electric field gradients (20 atoms, 75 k-points): 15 s on 16 vCPUs (Intel Xeon)."]}}